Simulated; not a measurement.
{"formula": "Nd5Co19B6", "space_group": "P6/mmm", "property": "orbital make-up of the electronic states", "method": {"name": "r²SCAN, with Löwdin's projections of the states", "program": "our DFT code", "known_error": "In our tests on 61 crystals, our DFT code and VASP agreed within 0.05 eV on a centre and 1 point on a share nine times in ten, but another choice of orbitals often changes a share by 10 to 60% of itself, and typically moves a centre by 0.1 eV, or by 0.3 for an early metal's d and 0.7 for a metal's p."}, "notes": ["Our DFT code projects the states on free atoms' orbitals, made orthogonal by Löwdin's method, and our own script averages over energy, so counts and shares are approximate.", "A shell's centre is the mean energy of the middle 80% of its filled states, over all its element's atoms, and its marks are the means around their 10% and 90% points. Its count includes its share of the bonds, so a formally empty shell has one too.", "Energies are from the Fermi level, and states are counted down to −12 eV, or −17 for Nd 5d and B 2p. A shell may have gaps between its marks, so its centre is a mean and needn't be a level. Weight in a distant band can pull a mark far out, and the centre too.", "Densities of states are of both spins, and are converged to about 5%, except beside narrow peaks and in dips. Those at the Fermi level are averaged over about 0.1 eV, so beside a steep edge they take in its tail.", "The rest of the states lies in shells that aren't named, such as most elements' outer s, or in no orbital, as between the atoms. Most metals' empty p shells aren't projected on, so their neighbours' counts and shares take in part of that weight.", "The d shell of Nd is wide enough to take in part of the neighbours' states, so its weight in the filled states and at the Fermi level can be too high.", "The remaining notes are on the crystal's structure and ground state.", "Nd is calculated as trivalent, with its 4f electrons held in the core, so their moment and levels are left out. Its PAW file is pslibrary's, regenerated with an added f projector that was set by agreement with VASP.", "r²SCAN puts the magnetic metals Cr, Fe and Co too low in energy beside many of their compounds, so one that has been made can seem unstable, most of all where that element is among its competing phases.", "r²SCAN can give a metal moments that are too large, or that the real one lacks, and can choose the wrong order."], "caution": "The crystal's structure or ground state is in some doubt; see the notes after the results.", "values": {"filled_shells": {"Nd 5d": {"electrons_per_atom": 2.5, "centre_eV": -2.85, "lower_mark_eV": -6.3, "upper_mark_eV": -0.7}, "Co 3d": {"electrons_per_atom": 7.8, "centre_eV": -2.36, "lower_mark_eV": -4.3, "upper_mark_eV": -0.8}, "B 2p": {"electrons_per_atom": 2.6, "centre_eV": -3.92, "lower_mark_eV": -6.2, "upper_mark_eV": -1.4}}, "states_at_the_fermi_level_per_eV_per_atom": 0.53, "mean_states_per_eV_per_atom_in_ranges_from_the_fermi_level": {"−1.5 to 0 eV": 1.07, "−0.3 to 0 eV": 0.58, "0 to 0.3 eV": 0.67, "0 to 1.5 eV": 0.75}, "shares_at_the_fermi_level_percent": {"Co 3d": 74, "Nd 5d": 9, "B 2p": 6, "the rest": 11}, "states_at_the_fermi_level_per_eV_per_atom_of_its_element": {"Nd 5d": 0.28, "Co 3d": 0.62, "B 2p": 0.16}}, "structure": {"cell": {"a": 5.121, "c": 16.457}, "sites": [["Nd", "1a", 0, 0, 0], ["Nd", "2e", 0, 0, 0.2043], ["Nd", "2e", 0, 0, 0.4086], ["Co", "3g", 0.5, 0, 0.5], ["Co", "4h", "1/3", "2/3", 0.2054], ["Co", "6i", 0.5, 0, 0.0872], ["Co", "6i", 0.5, 0, 0.3239], ["B", "2c", "1/3", "2/3", 0], ["B", "4h", "1/3", "2/3", 0.4127]], "relaxed_in": "r²SCAN", "starting_structure": "a measured one from the Crystallography Open Database"}, "ground_state": {"method": "r²SCAN", "program": "our DFT code", "energy_above_hull_meV_per_atom": 72, "magnetic_order_without_4f_moments": "ferromagnetic", "kind_of_order_is_decided_in_this_method": false}, "notes_on_the_results": {"notes": ["Within 1.5 eV of the Fermi level the density of states, per eV and atom and averaged over about 0.1 eV, is highest (1.59) at −1.40 eV. Within 1.5 eV of the Fermi level it is lowest (0.51) at −0.05 eV.", "The remaining notes are on the crystal's structure and ground state.", "The magnetic order is undecided, since no other order was obtained on this structure.", "A distortion to a lower symmetry strains the crystal by up to 0.3% and shifts atoms by up to 0.02 Å, which is averaged out in the structure that is given."]}, "run_times": {"this_property": ["Our DFT code, r²SCAN single point with density of states, with its SCF unconverged (30 atoms, 192 k-points, 900-point k-mesh for the density of states, spin-polarised): 10 min on 16 vCPUs (AMD EPYC).", "Our DFT code, r²SCAN single point with density of states (30 atoms, 192 k-points, 900-point k-mesh for the density of states, spin-polarised): 20 min on 32 vCPUs (AMD EPYC).", "Together these used 13 vCPU-hours."]}}